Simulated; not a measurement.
{"formula": "Hf5Ir3", "space_group": "P6_3/mcm", "property": "optical response and colour of a metal", "method": {"name": "r²SCAN", "program": "dft", "known_error": "In our tests on 21 metals, its reflectance near 633 nm missed the measured one by 4 percentage points in the median, but by 19 to 28 in copper, TiN and AuAl₂, and in an earlier test by 38 in VN."}, "notes": ["The spectrum is that of independent particles, without local fields or spin–orbit coupling. The free electrons' damping isn't calculated, but taken as 0.1 eV. The transitions between bands are smeared by 0.1 eV, and their lifetimes, which would smooth peaks and dips, are left out.", "A reflectance is a flat surface's at normal incidence, and the colour is that of its mirror reflection in daylight. They and ε are means over polarisations. The film is free-standing and has that mean ε, and the sunlight is AM1.5G. The sphere is far smaller than the wavelength, and a value for a range is a mean over photon energy.", "The lowest plasmon is taken as the first energy at which ε₁ rises through zero with an ε₂ under 2, or under 5 if that zero is sharp. The strongest peak of energy loss can lie far higher. Over 8 eV ε₁ often grazes zero, so the plasmon can be many eV wide, and another zero could have counted. Its energy hasn't been tested against measurement.", "The remaining notes are on the crystal's structure and ground state.", "A real form can lie above another if it is made at high pressure or temperature. DFT can also misrank two forms, as r²SCAN puts rutile above anatase, and hcp Co above bcc."], "caution": "The crystal's structure or ground state is in some doubt; see the notes after the results.", "structure": {"cell": {"a": 7.943, "c": 5.5}, "sites": [["Hf", "4d", "1/3", "2/3", 0], ["Hf", "6g", 0.241, 0, 0.25], ["Ir", "6g", 0.5999, 0, 0.25]], "relaxed_in": "r²SCAN", "starting_structure": "a calculated one from the Materials Project"}, "values": {"unscreened_plasma_energy_of_free_electrons_eV": 2.46, "least_unscreened_plasma_energy_over_polarisations_eV": 1.9, "polarisation_of_plasmon_and_onset": "along c", "lowest_plasmon_eV": 15.32, "interband_onset_eV": null, "reflectance_percent": {"450 nm": 53, "550 nm": 52, "633 nm": 58, "650 nm": 58}, "permittivity_at_633_nm": {"ε1": 2.6, "ε2": 29}, "interband_ε2": {"0.5 eV": 56, "0.75 eV": 36, "1 eV": 36, "1.25 eV": 32, "1.5 eV": 24, "2 eV": 27, "3 eV": 17, "5 eV": 10}, "colour_CIELAB": {"L*": 78, "a*": 4, "b*": 1, "C*": 4}, "sunlight_absorbed_by_an_opaque_piece_percent": 43, "daylight_through_a_10_nm_film_percent": 20, "width_of_hyperbolic_range_eV": 0.0, "absorption_of_a_small_sphere_in_water_um2_per_um3": {"400 to 700 nm": 12, "700 to 1350 nm": 4.4}, "mean_interband_ε2_from_800_to_2500_nm": 34}, "ground_state": {"method": "r²SCAN", "program": "dft", "energy_above_hull_meV_per_atom": 18, "magnetic_order": "none"}, "notes_on_the_results": {"notes": ["The free electrons' plasma energy is 2.46 eV (1.9 across c and 3.3 along c). The plasmon is given for light polarised along c, where the crystal conducts best. That polarisation's ε₁ first rises through zero at 0.96 eV, but with an ε₂ of 27 that is too damped to count as a plasmon. The lowest zero that is sharp, or has little loss, is the plasmon at 15.32 eV.", "For light polarised along c, the ε₂ of the transitions between bands is already over 1 at 0.3 eV, the lowest energy that is looked at, so no onset is given. A clear window, in which it stays under 1 just above the plasmon, is looked for only where the plasmon lies under 5 eV.", "The absorption of a small sphere of it in water has no strong, clear peak between 0.5 and 5 eV, but rises to 51 μm² per μm³ by 5 eV. The sphere's plasmon needs ε₁ near −3.5 and a small ε₂.", "From 3.80 eV to 4.27 eV, ε₁ is negative for one polarisation and positive for another, and that is the widest of several such stretches. But to count as hyperbolic it has to be larger in size than ε₂ in both, and no such range is 0.05 eV wide. Within that stretch it comes nearest at 4.04 eV, where ε is −3.0 + 15i across c and 2.2 + 13i along c.", "The remaining notes are on the crystal's structure and ground state.", "Another structure of this formula, one from the Materials Project in space group P6_122, lies 15 meV per atom below the crystal."]}, "run_times": {"this_property": ["r²SCAN single point with independent-particle optics (16 atoms, 288 k-points, 352 bands, k·p interpolation between the k-points): 5.2 min on 4 vCPUs (AMD EPYC)."]}}